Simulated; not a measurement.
{"formula": "CuAsTeO6", "space_group": "P-31c", "property": "phonon spectrum", "method": {"name": "harmonic phonons by finite displacements in r²SCAN", "program": "The DFT code for the forces and phonopy 4.13 for the interpolation, with our own scripts for the force constants and sums", "known_error": "In our tests on crystals that r²SCAN makes metals without moments, the entropy at 298 K was typically 2% from the measured one and at worst 13% too low (13 crystals), the highest optical frequency at Γ, without any longitudinal shift, typically 4% and at worst 14% (14), and the zone's boundary wasn't tested."}, "notes": ["The force constants are from frozen waves at 4 distinct wavevectors, on a superlattice that is at least 10 Å across. The softest waves were calculated again with more k-points.", "The electrons are smeared by 0.15 eV, which weakens any anomaly that comes from the Fermi surface.", "The sums over the modes are given whether or not the crystal survives to each temperature, and leave out anharmonicity, thermal expansion and the electrons' part.", "The k-points can move a metal's low modes far: in our tests a denser mesh raised one by half in one metal, and made a large imaginary one real in another.", "An instability that the Fermi surface causes between the calculated wavevectors could be missed, as could a weak one to a uniform strain.", "The Debye temperature is that of a Debye spectrum with the same mean frequency, and can lie far from the usual one, which rests on the sound waves.", "Wavevectors q are in the reciprocal axes of the conventional cell.", "The values leave out spin–orbit coupling.", "The remaining notes are on the crystal's structure and ground state.", "r²SCAN binds monovalent Cu in oxides too weakly against divalent Cu and the metal, by about 0.1 eV for each Cu atom in our test against measurement. So it makes Cu₂O unstable against CuO and Cu, though the real one is stable.", "r²SCAN puts Cu's and Ag's filled d levels too high, so such a compound's gap is typically 0.8 to 1.5 eV too narrow, and can close."], "caution": "Some of these results are doubtful; see the notes after them.", "values": {"has_imaginary_modes": null, "highest_frequency_cm-1": 675, "optical_frequencies_at_gamma_cm-1": [4, 4, 73, 73, 84, 84, 93, 102, 110, 153, 157, 241, 241, 270, 271, 271, 289, 327, 327, 340, 340, 355, 364, 364, 366, 368, 368, 465, 465, 471, 471, 496, 496, 508, 508, 546, 546, 562, 562, 576, 582, 582, 585, 595, 618, 619, 635, 635, 641, 641, 675], "frequencies_at_zone_boundary_cm-1": {"A": [7, 7, 7, 7, 71, 71, 78, 78, 78, 78, 106, 106, 154, 154, 254, 254, 254, 254, 280, 280, 334, 334, 334, 334, 360, 360, 366, 366, 366, 366, 468, 468, 468, 468, 502, 502, 502, 502, 546, 546, 571, 571, 571, 571, 588, 588, 593, 593, 639, 639, 639, 639, 656, 656], "M": [62, 69, 70, 75, 79, 85, 85, 87, 98, 118, 137, 144, 216, 224, 233, 242, 245, 248, 268, 286, 289, 299, 305, 309, 320, 328, 381, 389, 411, 430, 464, 467, 473, 475, 497, 507, 520, 524, 534, 546, 562, 573, 580, 581, 588, 593, 598, 614, 615, 637, 645, 653, 656, 657], "L": [68, 68, 70, 70, 85, 85, 90, 90, 107, 107, 137, 137, 220, 220, 233, 233, 251, 251, 275, 275, 296, 296, 312, 312, 320, 320, 385, 385, 421, 421, 466, 466, 473, 473, 502, 502, 523, 523, 540, 540, 568, 568, 579, 579, 590, 590, 604, 604, 630, 630, 649, 649, 657, 657]}, "dispersion_cm-1": {"(ζ, 0, 0)": {"ζ = 0": [0, 0, 0, 4, 4, 73, 73, 84, 84, 93, 102, 110, 153, 157, 241, 241, 270, 271, 271, 289, 327, 327, 340, 340, 355, 364, 364, 366, 368, 368, 465, 465, 471, 471, 496, 496, 508, 508, 546, 546, 563, 563, 576, 582, 582, 585, 595, 618, 619, 635, 635, 641, 641, 675], "ζ = 1/4*": [25, 60, 67, 71, 71, 80, 80, 87, 93, 107, 130, 136, 151, 154, 238, 247, 252, 269, 275, 285, 311, 319, 322, 325, 335, 346, 374, 379, 392, 404, 470, 471, 473, 476, 488, 492, 507, 516, 544, 553, 564, 565, 578, 580, 583, 595, 597, 613, 619, 640, 643, 644, 647, 662], "ζ = 1/2": [62, 69, 70, 75, 79, 85, 85, 87, 98, 118, 137, 144, 216, 224, 233, 242, 245, 248, 268, 286, 289, 299, 305, 309, 320, 328, 381, 389, 411, 430, 464, 467, 473, 475, 497, 507, 520, 524, 534, 546, 562, 573, 580, 581, 588, 593, 598, 614, 615, 637, 645, 653, 656, 657]}, "(ζ, ζ, 0)": {"ζ = 0": [0, 0, 0, 4, 4, 73, 73, 84, 84, 93, 102, 110, 153, 157, 241, 241, 270, 271, 271, 289, 327, 327, 340, 340, 355, 364, 364, 366, 368, 368, 465, 465, 471, 471, 496, 496, 508, 508, 546, 546, 563, 563, 576, 582, 582, 585, 595, 618, 619, 635, 635, 641, 641, 675], "ζ = 1/3*": [62, 62, 75, 75, 84, 88, 107, 107, 143, 143, 144, 157, 198, 198, 215, 215, 230, 253, 283, 283, 299, 299, 324, 329, 329, 332, 353, 353, 422, 438, 464, 467, 491, 491, 496, 499, 514, 514, 539, 539, 556, 556, 577, 577, 600, 602, 602, 612, 629, 629, 652, 655, 655, 656], "ζ = 1/2": [62, 69, 70, 75, 79, 85, 85, 87, 98, 118, 137, 144, 216, 224, 233, 242, 245, 248, 268, 286, 289, 299, 305, 309, 320, 328, 381, 389, 411, 430, 464, 467, 473, 475, 497, 507, 520, 524, 534, 546, 562, 573, 580, 581, 588, 593, 598, 614, 615, 637, 645, 653, 656, 657]}, "(0, 0, ζ)": {"ζ = 0": [0, 0, 0, 4, 4, 73, 73, 84, 84, 93, 102, 110, 153, 157, 241, 241, 270, 271, 271, 289, 327, 327, 340, 340, 355, 364, 364, 366, 368, 368, 465, 465, 471, 471, 496, 496, 508, 508, 546, 546, 563, 563, 576, 582, 582, 585, 595, 618, 619, 635, 635, 641, 641, 675], "ζ = 1/4*": [3, 3, 7, 7, 39, 74, 74, 82, 82, 93, 98, 110, 153, 156, 244, 244, 265, 265, 273, 287, 329, 329, 339, 339, 357, 364, 365, 365, 368, 368, 466, 466, 470, 470, 498, 498, 506, 506, 546, 546, 565, 565, 579, 579, 580, 587, 594, 604, 636, 636, 636, 641, 641, 670], "ζ = 1/2": [7, 7, 7, 7, 71, 71, 78, 78, 78, 78, 106, 106, 154, 154, 254, 254, 254, 254, 280, 280, 334, 334, 334, 334, 360, 360, 366, 366, 366, 366, 468, 468, 468, 468, 502, 502, 502, 502, 546, 546, 571, 571, 571, 571, 588, 588, 593, 593, 639, 639, 639, 639, 656, 656]}}, "density_of_states": {"bin_width_cm-1": 40, "percent_of_modes": [1, 9, 9, 5, 1, 3, 7, 7, 6, 4, 3, 6, 8, 6, 11, 6, 7]}, "mean_frequency_cm-1": 371, "mean_frequency_by_element_cm-1": {"Cu": 82, "As": 293, "Te": 237, "O": 454}, "debye_temperature_of_the_mean_frequency_K": 711, "widest_gap_cm-1": 22, "branch_groups": [{"branches": 30, "range_cm-1": [0, 440], "kinetic_energy_percent": {"O": 47, "Cu": 20, "Te": 17, "As": 16}}, {"branches": 8, "range_cm-1": [462, 524], "kinetic_energy_percent": {"O": 91}}, {"branches": 16, "range_cm-1": [534, 675], "kinetic_energy_percent": {"O": 92}}], "zero_point_energy_meV_per_atom": 68.9, "vibrational_free_energy_meV_per_atom": {"50 K": 69, "100 K": 67, "200 K": 57, "298 K": 40, "600 K": -47, "1000 K": -216}, "vibrational_entropy_J_per_K_mol_atoms": {"50 K": 2.0, "100 K": 5.7, "200 K": 13.1, "298 K": 19.7, "600 K": 34.5, "1000 K": 46.6}, "isochoric_heat_capacity_J_per_K_mol_atoms": {"50 K": 3.6, "100 K": 7.4, "200 K": 14.4, "298 K": 18.6, "600 K": 23.0, "1000 K": 24.2}, "isochoric_specific_heat_at_298_K_J_per_g_K": 0.463, "mean_on_site_force_constant_N_per_m": {"Cu": 30, "As": 492, "Te": 649, "O": 217}, "rms_displacement_along_one_axis_at_298_K_Å": null, "rms_displacement_along_one_axis_at_0_K_Å": null, "rms_displacement_by_axis_at_298_K_Å": null}, "structure": {"cell": {"a": 5.013, "c": 9.336}, "sites": [["Cu", "2b", 0, 0, 0], ["As", "2c", "1/3", "2/3", 0.25], ["Te", "2d", "2/3", "1/3", 0.25], ["O", "12i", 0.0147, 0.3721, 0.1381]], "relaxed_in": "r²SCAN", "starting_structure": "a calculated one from the Alexandria database"}, "ground_state": {"method": "r²SCAN", "program": "dft", "energy_above_hull_meV_per_atom": 108, "magnetic_order": "none"}, "notes_on_the_results": {"notes": ["No mode is imaginary at the wavevectors that were calculated. Between them the interpolation dips to 7i cm⁻¹ in a few modes, which is probably its own error. Calculated directly at q = (1/8, 0, 0), where it gave 7i, the lowest mode is 7 cm⁻¹.", "The mode of 4 cm⁻¹ at Γ is within the calculation's noise of zero, and so might be imaginary.", "The zone's boundary is listed only where a wave doubles the cell. The softest mode there has 38% of its kinetic energy on Te, 29% on O, 22% on As and 11% on Cu, and moves the atoms mostly perpendicular to c.", "The displacements are unsettled and may be far off, and the sums at 50 to 200 K are less sure than the rest, since they rest on the longest waves, which the interpolation makes too soft.", "It's calculated as a metal, without LO–TO splitting, so if the real crystal has a gap, the top of each band of modes may be too low.", "The dispersion's lines are in the reciprocal axes of the conventional cell, and run from Γ up to the wave that doubles the primitive cell. A point with * is interpolated, which is least sure for the lowest branches, and can make a real mode imaginary. Here the interpolation may well make the lowest modes too soft."]}, "run_times": {"this_property": ["r²SCAN single point (18 atoms, 256 k-points): 18 s on 4 vCPUs (AMD EPYC).", "r²SCAN single point, 69 runs: from 11 s (18 atoms, 600 k-points) to 3.8 min (144 atoms, 28 k-points) on 16 vCPUs, summing to 89 min.", "phonopy, phonon spectrum and thermal properties from given force constants (18 atoms): 3 s on 4 vCPUs (AMD EPYC).", "phonopy, phonon density of states from given force constants (18 atoms): 2 s on 4 vCPUs (AMD EPYC).", "phonopy, phonon dispersion from given force constants (18 atoms): 2 s on 4 vCPUs (AMD EPYC).", "Together these used 24 vCPU-hours."]}}